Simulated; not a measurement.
{"formula": "Sr2MgUO6", "space_group": "P2_1/c", "property": "point defect", "of": {"defect": "N on O's site", "site": ["O", "4e", 0.1779, 0.2122, 0.462]}, "method": {"name": "r²SCAN supercell at one k-point, searched from several starting structures in PBEsol, corrected for its size, and set against HSE06's band edges", "program": "VASP 6.6.1, with our DFT code for the band edges and the permittivity, and pydefect 0.10.1 for the correction", "known_error": "Twenty-four acceptors' levels were 0.26 eV from measured ones on average, and mostly too deep; formation energies were 0.5 eV off for Schottky and Frenkel pairs, nearly all in halides, and a like calculation of neutral oxygen vacancies was 0.8 eV off."}, "notes": ["N₂ and O₂ are taken as no richer than at 1000 K and 1 bar, and all else is at 0 K.", "The remaining notes are on the crystal's structure and ground state.", "Where empty 5f levels set the gap, that in r²SCAN can be far narrower than a hybrid functional's, and we haven't tested it against measurement.", "With spin–orbit coupling a gap in r²SCAN is usually too narrow, so it needn't be nearer the real one than the gap without."], "caution": "Some of these results are doubtful; see the notes after them.", "values": {"host_band_gap_eV": 4.04, "stable_charges": [3, 2, 0, -1], "further_charges_may_be_stable": true, "transition_levels": [{"charges": "+3/+2", "above_valence_band_eV": 0.4, "below_conduction_band_eV": 3.64}, {"charges": "+2/0", "above_valence_band_eV": 1.35, "below_conduction_band_eV": 2.69}, {"charges": "0/-1", "above_valence_band_eV": 1.92, "below_conduction_band_eV": 2.11}], "formation_energy_with_fermi_level_at_valence_band_top_eV": {"+3": 0.67, "+2": 1.06, "+1": 2.42, "0": 3.76, "-1": 5.69}, "formation_energy_with_fermi_level_in_mid_gap_eV": 3.67, "growth_for_these_energies": {"favours_the_defect": "most", "chemical_potentials_from_elements_at_0_K_eV": {"N": -1.03, "O": -2.62}, "in_equilibrium_with": ["the phases into which the crystal would decompose, in its place", "N₂ gas at 1000 K and 1 bar", "solid Sr₂UO₅ from the Materials Project", "solid Sr₃UO₆ from the Materials Project", "solid Sr₅U₅O₁₈ from the Materials Project"]}, "unpaired_electrons": {"+3": 0, "+2": 1, "0": 1, "-1": 0}, "capture_of_a_carrier": {"charge_before": 0, "captures": "electron", "zero_phonon_line_eV": 2.11, "relaxation_energy_eV": 0.68, "mean_phonon_energy_meV": 70, "huang_rhys_factor": 9.7, "classical_barrier_to_nonradiative_capture_eV": 0.76, "emission_peak_if_radiative_eV": 1.44, "emission_width_at_300_K_eV": 0.55}}, "structure": {"cell": {"a": 5.789, "b": 5.823, "c": 10.009, "beta": 125.16}, "sites": [["Sr", "4e", 0.2412, 0.0332, 0.7487], ["Mg", "2a", 0, 0, 0], ["U", "2d", 0.5, 0, 0.5], ["O", "4e", 0.1779, 0.2122, 0.462], ["O", "4e", 0.2468, 0.7167, 0.4592], ["O", "4e", 0.3268, 0.0186, 0.2518]], "relaxed_in": "r²SCAN", "starting_structure": "a calculated one from the Materials Project"}, "ground_state": {"method": "r²SCAN", "program": "our DFT code", "energy_above_hull_meV_per_atom": 9, "magnetic_order": "none"}, "notes_on_the_results": {"notes": ["Charges from +3 to −1 were calculated, in a supercell of 80 atoms whose images lie 11.6 Å apart. There, at one mean-value k-point, away from Γ, VASP relaxed 24 defect structures with PBEsol, and then, with r²SCAN, the best at each charge that the defect held. A relaxation stops, often at its first step in the second functional, once it is predicted to gain under 4 meV more in the first or 8 meV in the second, and that gain is counted. One that runs out of steps may have up to 50 meV left. The size correction (after Kumagai and Oba) uses a static permittivity of 13.3 to 14.7 by axis. Of three sites it is on the one that is lowest at a charge of −1, by 0.03 and 0.03 eV in PBEsol. Its other charges were started only there, and on another site its levels may differ.", "Aligned by the mean electrostatic potential, HSE06's valence-band top lies 0.78 eV below r²SCAN's, and its conduction-band bottom 0.87 eV above r²SCAN's, whose gap is 2.38 eV with the supercell's settings. These values leave out spin–orbit coupling, which narrows the ground state's gap by 0.29 eV. Unless it is said below, a deep level stays put while those edges move, so its depth changes by that edge's shift.", "The level (+2/0) takes more than one electron at once, but there the charge +1 lies 0.01 eV higher, so near that a negative U isn't shown.", "At a charge of −1, it has 1 U at 1.98 Å and 1 Mg at 2.16 Å, where O had 1 U at 2.08 Å and 1 Mg at 2.11 Å. At a charge of 0, with one unpaired electron and 74% of the atoms' spin on one N and one U, it has 1 U at 1.97 Å and 1 Mg at 2.26 Å, where O had 1 U at 2.08 Å and 1 Mg at 2.11 Å. At a charge of +2, with one unpaired electron and 60% of the atoms' spin on one N, it has 1 O at 1.36 Å, 1 Mg at 2.16 Å and 1 U at 2.27 Å, where O had 1 U at 2.08 Å and 1 Mg at 2.11 Å, and one O atom has moved 2.0 Å towards the defect's site. At a charge of +3, it has 1 O at 1.30 Å and 1 Mg at 2.09 Å, where O had 1 U at 2.08 Å and 1 Mg at 2.11 Å (of which 1 U is now 2.38 Å away), and lies 0.5 Å off the site, and one O atom has moved 2.3 Å towards the defect's site.", "These energies put the crystal 9 meV per atom above its competing phases of other formulas, which is within the functional's error, so it is taken as level with them, which narrows the chemical potentials' range or fixes them.", "At a charge of 0 the defect can capture an electron from the conduction-band bottom, which frees 2.11 eV. The atoms then move, by 1.5 amu^½ Å in mass-weighted distance, and give 0.68 eV to phonons, so the emission peaks at 1.44 eV. Of that relaxation, 0.34 eV is the correction for the cell's size, mostly for the ions' polarisation beyond it. The motion and its forces are only those within the cell. By the forces that set off that motion, the phonons' mean energy is 70 meV, and so the Huang–Rhys factor is 9.7. That makes the band 0.51 eV wide at half its height in the cold, and 0.55 eV at 300 K. The two states' parabolas cross 0.76 eV up, which is the classical barrier to capture without light. Any error in HSE06's gap passes into these energies. Stiff modes rule the phonons' mean energy, so the Huang–Rhys factor is a lower bound. The electron is taken from its band's edge, though by this method it first traps itself in this crystal, by 0.83 eV, which would lower the zero-phonon line by as much. In our tests in GaN, this method's emission peaks were 0.15 to 0.9 eV too low.", "Much of the conduction-band bottom lies on U, whose 5f levels r²SCAN misplaces, so the defect's levels are less sure than usual.", "The level (+3/+2) lies inside r²SCAN's own valence band, and would leave the gap if it moved with that edge to HSE06's. By this method, the last hole at a charge of +3 is bound hardly more deeply, if at all, than one that traps itself in the perfect crystal, which gains 0.44 eV with its self-interaction avoided. So it may belong or pass to the host, and that charge may not be stable. Only the nearest neighbours are listed, so longer bonds may be left out. HSE06 often makes so wide a gap too narrow, by a few tenths of an eV or, in the widest, by over 2 eV, so levels may lie further from one edge or both than is given, and one just inside the true gap may be missed. The edges' error also passes into the formation energies of charged states, and of those with a shallow or localised carrier."]}, "run_times": {"this_property": ["Our DFT code, r²SCAN single point (20 atoms, 36 k-points): 13 s on 4 vCPUs (AMD EPYC).", "Our DFT code, HSE06 single point with band energies (20 atoms, 36 k-points, bands at 5 k-points): 2.4 min on 16 vCPUs (AMD EPYC).", "Our DFT code, r²SCAN single point with band energies (20 atoms, 64 k-points, bands at 4 k-points): 20 s on 4 vCPUs (Intel Xeon 6975P-C).", "Our DFT code, r²SCAN DFPT Γ-point phonons, permittivity and Born charges with their ground state (20 atoms, 60 k-points, 96-point k-mesh for the field's response in a reduced basis): 82 min on 4 vCPUs (Intel Xeon Platinum 8259CL).", "pydefect, finite-size charge corrections, 28 runs: 2 to 4 s each on 4 vCPUs, summing to 62 s.", "Its runs, timed or not, include those on the perfect crystal, and any on an element, but not those behind its hull of competing phases."]}}